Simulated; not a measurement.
{"formula": "WSi2", "space_group": "I4/mmm", "property": "the elastic constants, and the bulk, shear and Young's moduli", "method": {"name": "small strains, starting from the crystal as relaxed in OFR2", "program": "VASP 6.6.1", "run_in": "OFR2", "as_run": ["VASP strained the relaxed crystal, in OFR2."], "in_general": "The cell is strained slightly along each independent direction, its atoms are relaxed, and the elastic constants are read from the stresses, in the ground state's own method and magnetic order. The moduli are Hill's means for a dense polycrystal at 0 K. They say how a perfect crystal gives at first, and nothing of when it yields or breaks. Our DFT code, VASP or ABINIT gives the forces and stresses, and our own scripts fit the constants to them. Outside our DFT code they also relax the atoms, and they correct VASP's stress for its cutoff."}, "notes": ["VASP strained the relaxed crystal, in OFR2."], "values": {"bulk_modulus_in_GPa": 232, "shear_modulus_in_GPa": 200, "Young's_modulus_in_GPa": 467}, "structure": {"cell": {"a": 3.207, "c": 7.798}, "sites": [["W", "2a", 0, 0, 0], ["Si", "4e", 0, 0, 0.335]], "relaxed_in": "OFR2", "starting_structure": "a measured one from the Crystallography Open Database"}, "notes_on_the_results": {"notes": ["Elastic constants in GPa (atoms relaxed under strains of about 2%, x along a and y in the plane of a and b): C₁₁ = 442, C₁₂ = 123, C₁₃ = 101, C₃₃ = 567, C₄₄ = 211, C₆₆ = 213.", "A polycrystal, by Hill's mean: bulk modulus 232 GPa, shear modulus 200 GPa, Young's modulus 467 GPa, Poisson's ratio 0.16."]}, "run_times": {"this_calculation": ["The learned potential PET-OMat, finite-difference Hessian to precondition DFT's relaxation, 4 runs (3 atoms): 10 s each on 4 vCPUs (AMD EPYC), summing to 40 s.", "VASP, OFR2 relaxation in a fixed cell for the elastic constants, 4 runs (3 atoms, 23×23×23 k-mesh, 2 steps): 3.3 to 8.9 min each on 32 vCPUs (AMD EPYC), summing to 21 min.", "Together these used 11 vCPU-hours."]}}